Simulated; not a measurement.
{"step": "CO* → C* + O*", "covered_by": "CHC*, 4 in the cell, or 4.0 a nm²", "face": "Rh(111)", "about": "Part of a network of reactions for the thermal atomic layer deposition of Rh on itself. The slab was cut from the crystal at rev-vdW-DF2's lattice (a = 3.811 Å), and is 6.6 Å thick, with its lowest 50% of atoms held. In rev-vdW-DF2's tests of this slab with Cl, CO and an adatom, a finer k-mesh than the energies' moved an energy of adsorption by up to 0.01 eV (0.6%), a wider cell (where the site was the same) by 0.04 eV (2.1%), and more held layers by 0.06 eV (3.0%), where the percentages are of those energies' mean size. The clean slab has no moment in rev-vdW-DF2, but r²SCAN+rVV10 has a magnetic state that is 3 meV an atom lower, which isn't used.", "method": "Plane-wave PAW DFT in our DFT code. rev-vdW-DF2 made the structures and vibrations, from starts that learned potentials proposed, and r²SCAN+rVV10, optB88-vdW and RPBE are single points on those structures. optB88-vdW is close kin to rev-vdW-DF2, so their agreement shows little. RPBE has no dispersion, so it binds large fragments too weakly, to the slab and to each other. A star marks what is adsorbed. Energies are electronic, with no zero-point energy unless they say so. PET-MAD ran with D3 dispersion. The slab is Rh64, with its lowest 32 atoms held, in a cell of 1.01 nm² by 22.5 Å, with a dipole correction. Its k-mesh is 2×2 shifted for structures and 3×3 shifted for energies, which are extrapolated from a Gaussian smearing of 0.2 eV. Each energy had a search for lower electronic states. rev-vdW-DF2's also tested for a magnet, and the other methods have spin only where it found one. In a bond or a structure the slab's atoms are marked (s) and the layer's (l), and z is from the slab's highest atom under the layer alone. Atoms count as bonded within 1.22 times the sum of their covalent radii plus 0.1 Å, and hollows of different stacking aren't told apart. Wavenumbers are with the slab held still, so by the reduced mass the stretch of a bond to one of its atoms is too low, by up to about half where that atom is much the lighter. The layer is held still too, so the stretch of a heavy atom's bond to one of its light atoms can be several times too low. The layer's copies are spectators, and whatever the equation names is added to them. Every structure has that same count, which stay whole on the slab but are arranged anew, and its energy is taken against the layer alone, as its own search arranged it, which needn't be the lowest way. What is added can squeeze the spectators into the rest of a small cell, which can cost more than on a wide face at this coverage. Only a metal atom that is added, bare or in a complex, may bond to spectators, and not if one of its ligands is their like. Any other bond to one counts as another species, and so as another step. Whether such a layer would form, or last at a process's temperature, isn't tested here. Each reactant and product is at its lowest found, in a cell of its own with the whole layer.", "the_layer_alone_in_rev-vdW-DF2": {"copies_by_their_bonds": {"C to 2 Rh; C to 3 Rh": 2, "C to 3 Rh (×2)": 2}, "it_rebuilds_the_face": "It moves atoms of the slab by up to about 0.9 Å."}, "search": "The learned potential PET-MAD began 18 scans and 40 guesses with the bonds half made, tried tops in 64 further arrangements of the spectators, and refined the lowest. DFT tried 3 of its lowest paths, and a lower one may exist. Moves between sites, of the spectators too, are taken to be faster than the step.", "known_errors": ["Against 15 barriers of small molecules on Ru, Rh, Ir and NiAl, derived from measurements (three are those of functionals that match molecular beams, one of them RPBE), the mean absolute error was 0.41 eV (46% of the mean size) in rev-vdW-DF2, 0.50 (55%) in r²SCAN+rVV10, 0.35 (39%) in optB88-vdW and 0.16 (18%) in RPBE. On average rev-vdW-DF2 put the 7 from the gas 0.56 eV (77%) too low, the 5 splittings on the surface 0.29 eV (31%) too low and the 3 recombinations 0.28 eV (22%) too high. In rev-vdW-DF2, 29 differences between them of over 0.2 eV (0.87 on average) were 58% off, and 86% had the right sign. So rev-vdW-DF2 missed our pass mark (0.2 eV and 25%, with differences under 50% off and 85% right in sign). RPBE met it. Trends between faces are barely tested. No measured case had a halogen, a precursor or a large ligand, or was on Mo or a silicide.", "That check is of clean faces. Among spectators only two values were checked, water's binding among O on Ru and CO's barrier to burning among O on Rh (with 0.44 of a layer, against the measured 0.5), and the mean absolute error was 0.18 eV (20% of the mean size) in rev-vdW-DF2, 0.33 (37%) in r²SCAN+rVV10, 0.18 (21%) in optB88-vdW and 0.27 (30%) in RPBE. These are too few for a pass.", "A lower arrangement may exist. A fragment that is no step's reactant has seldom had such a start.", "Of 161 random states and tops on covered faces, a search twice as long from another seed found one lower by over 0.1 eV for 29 (18%), by 1.12 eV at most, and only a higher one for 25. It found one for 1 of the 2 that had none.", "In 14 random cases with no spin in the narrower cells, VASP's r²SCAN+rVV10 gave the saddles' heights over their two ends within 0.008 eV of this program's on average (1.0% of their mean size), and 0.04 eV at worst."], "outcome": "The top is a saddle that was converged on DFT's forces, with a negative curvature along its mode. DFT relaxations from its two sides gave the structures before and after it. Those could stop at 0.05 eV/Å, so either may be a shelf and no true minimum.", "top_above_the_reactants_eV": {"covered": {"rev-vdW-DF2": 3.6, "r²SCAN+rVV10": 3.68, "optB88-vdW": 3.58, "RPBE": 3.75, "range": "0.17 eV, 5% of their mean size (0.10 eV without RPBE)"}, "clean": {"rev-vdW-DF2": 2.8, "r²SCAN+rVV10": 2.83, "optB88-vdW": 2.84, "RPBE": 3.04}}, "top_above_the_free_molecule_eV": {"covered": {"rev-vdW-DF2": 1.33, "r²SCAN+rVV10": 1.23, "optB88-vdW": 1.39, "RPBE": 2.07, "range": "0.84 eV, 56% of their mean size (0.16 eV without RPBE)", "signs": "agree"}, "clean": {"rev-vdW-DF2": 0.7, "r²SCAN+rVV10": 0.53, "optB88-vdW": 0.83, "RPBE": 1.46}}, "top_above_the_products_eV": {"covered": {"rev-vdW-DF2": 1.83, "r²SCAN+rVV10": 1.99, "optB88-vdW": 1.85, "RPBE": 1.82, "range": "0.17 eV, 9% of their mean size (0.16 eV without RPBE)"}, "clean": {"rev-vdW-DF2": 1.84, "r²SCAN+rVV10": 2.03, "optB88-vdW": 1.84, "RPBE": 1.8}}, "reaction_energy_eV": {"covered": {"rev-vdW-DF2": 1.76, "r²SCAN+rVV10": 1.69, "optB88-vdW": 1.73, "RPBE": 1.93, "range": "0.24 eV, 14% of their mean size (0.07 eV without RPBE)", "signs": "agree"}, "clean": {"rev-vdW-DF2": 0.96, "r²SCAN+rVV10": 0.79, "optB88-vdW": 1.0, "RPBE": 1.24}}, "rise_of_the_top_from_the_clean_face_eV": {"rev-vdW-DF2": 0.64, "r²SCAN+rVV10": 0.7, "optB88-vdW": 0.55, "RPBE": 0.62, "range": "0.15 eV, 24% of their mean size (0.15 eV without RPBE)", "signs": "agree"}, "rates": {"about": "By transition-state theory, at kT/h over the highest in free energy of the top and the two sides, with no tunnelling, diffusion or count of equivalent paths. Where two fragments meet, a constant is per site, and is to be multiplied by both coverages. The adsorbate's atoms vibrate harmonically on a rigid slab, with imaginary modes and those under 50 cm⁻¹ raised to that, which understates the entropy of what is loosely bound. They leave out the layer's own vibrations and the entropy of its arrangements.", "°C": [200, 300, 400], "forward": {"rev-vdW-DF2_zero_point_change_to_the_top_eV": -0.05, "rev-vdW-DF2_prefactor_over_the_top_at_300_°C_per_s": "2.1e+12", "log10_rate_constant_per_s": {"rev-vdW-DF2": [-25.4, -18.8, -14.2], "r²SCAN+rVV10": [-26.3, -19.6, -14.8], "optB88-vdW": [-25.3, -18.7, -14.1], "RPBE": [-27.0, -20.2, -15.3], "range": [1.7, 1.5, 1.2], "range_without_RPBE": [1.0, 0.9, 0.7]}}, "backward": {"rev-vdW-DF2_zero_point_change_to_the_top_eV": -0.04, "rev-vdW-DF2_prefactor_over_the_top_at_300_°C_per_s": "1.0e+13", "log10_rate_constant_per_s": {"rev-vdW-DF2": [-6.1, -2.8, -0.4], "r²SCAN+rVV10": [-7.8, -4.1, -1.5], "optB88-vdW": [-6.3, -2.9, -0.5], "RPBE": [-6.0, -2.6, -0.3], "range": [1.8, 1.5, 1.2], "range_without_RPBE": [1.7, 1.3, 1.1]}}, "from_the_gas": {"about": "Of an ideal gas that is trapped at every collision, and then either leaves or takes this step, on 15 sites a nm². It assumes a free way to where the path begins, which may be a ready hole in the layer, so the real chance may be orders of magnitude lower.", "collisions_per_site_and_s_at_10_Pa": [15000.0, 14000.0, 13000.0], "log10_chance_per_collision_if_the_way_in_is_free": {"rev-vdW-DF2": [-18.3, -15.8, -14.0], "r²SCAN+rVV10": [-17.2, -14.9, -13.2], "optB88-vdW": [-18.9, -16.2, -14.4], "RPBE": [-26.2, -22.3, -19.5], "range": [9.0, 7.4, 6.3], "range_without_RPBE": [1.7, 1.3, 1.2]}}}, "in_rev-vdW-DF2": {"apart": {"CO*": "C to 3 Rh", "C*": "C to 3 Rh", "O*": "O to 3 Rh"}, "along_the_path": {"before": {"eV_against_the_top_on_the_structures_mesh": -3.13, "parting_C1–O2_Å": 1.19, "bonded": "C to 3 Rh"}, "top": {"eV_against_the_top_on_the_structures_mesh": 0.0, "parting_C1–O2_Å": 1.97, "bonded": "C to 3 Rh; O to 2 Rh"}, "after": {"eV_against_the_top_on_the_structures_mesh": -1.09, "parting_C1–O2_Å": 2.92, "bonded": "C to 3 Rh; O to 3 Rh"}}, "at_the_top": {"bonds_to_the_slab_Å": {"C1–Rh(s)": [1.87, 1.9, 2.0], "O2–Rh(s)": [2.0, 2.07]}, "bader_charge_e": -0.94, "bader_charges_e": {"C1": -0.25, "O2": -0.68}, "work_function_eV": {"the_layer_alone": 4.66, "with_it": 4.81}, "wavenumbers_cm-1": "389i 317 409 421 499 608", "to_the_nearest_spectators_Å": ["O2–C(l) 2.94", "C1–C(l) 3.31", "C1–C(l) 3.31"], "structure_Å": "C1 0.00 0.00 0.35; O2 1.93 -0.02 0.72; Rh(s) -1.62 -0.96 0.14; Rh(s) 1.22 -1.02 -0.86; Rh(s) -0.20 1.42 -0.85; Rh(s) 2.46 1.34 -0.74; C(l) 3.82 2.22 0.50; C(l) -3.30 0.00 0.59; C(l) -1.58 -2.90 0.57"}}, "notes_on_the_results": {"doubts": ["CO*, with the layer, moves an atom of the slab by about 0.91 Å, so it doesn't simply lie on the face as that was cut.", "C*, with the layer, moves an atom of the slab by about 0.9 Å, so it doesn't simply lie on the face as that was cut.", "O*, with the layer, moves an atom of the slab by about 0.98 Å, so it doesn't simply lie on the face as that was cut.", "The top, with the layer, moves an atom of the slab by about 1.09 Å, so it doesn't simply lie on the face as that was cut."]}, "run_times": ["a search for a fragment's layers with the learned potential PET-MAD (97 atoms): 1,938 s on 16 vCPUs (AMD EPYC).", "anneals by molecular dynamics, and relaxations with a learned potential, and not DFT (76 atoms): 111 s on one shared H100.", "relaxations with a learned potential, and not DFT (76 atoms): 1 s on one shared H100.", "rev-vdW-DF2 relaxation of a slab in our DFT code, 5 runs (76 atoms): 57 to 128 s each on 16 vCPUs (AMD EPYC).", "rev-vdW-DF2 single point on a slab in our DFT code, with a search for lower electronic states, 4 runs (76 to 78 atoms): 22 to 731 s each on 16 vCPUs (AMD EPYC, Intel Xeon).", "a search for a fragment's poses with the learned potential PET-MAD (66 atoms): 106 s on 16 vCPUs (AMD EPYC).", "a search for a step's saddles with the learned potential PET-MAD, 2 runs (66 to 78 atoms): 380 to 611 s each on 16 vCPUs (AMD EPYC).", "a search for a fragment's poses among spectators with the learned potential PET-MAD (78 atoms): 357 s on 16 vCPUs (Intel Xeon).", "rev-vdW-DF2 search for a saddle and its ends in our DFT code, with the learned potential PET-MAD choosing the steps (78 atoms): 2,226 s on 16 vCPUs (Intel Xeon).", "r²SCAN+rVV10 single point on a slab in our DFT code, with a search for lower electronic states, 2 runs (76 to 78 atoms): 105 to 270 s each on 16 vCPUs (AMD EPYC, Intel Xeon).", "optB88-vdW single point on a slab in our DFT code, with a search for lower electronic states, 2 runs (76 to 78 atoms): 69 to 76 s each on 16 vCPUs (AMD EPYC, Intel Xeon).", "RPBE single point on a slab in our DFT code, with a search for lower electronic states, 2 runs (76 to 78 atoms): 38 to 51 s each on 16 vCPUs (AMD EPYC).", "rev-vdW-DF2 force constants of an adsorbate by finite differences in our DFT code (78 atoms): 504 s on 16 vCPUs (Intel Xeon)."]}